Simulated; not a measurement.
{"formula": "La2NiGa10", "space_group": "I4/mmm", "property": "surface energy and work function", "of": {"face": "(1 0 1)", "termination": "Ga, with Ga at 0.23 Å, Ga at 0.63 Å, Ga at 0.86 Å and La at 1.32 Å beneath it as cut"}, "method": {"name": "r²SCAN on a slab", "program": "dft", "known_error": "In our r²SCAN tests, work functions were 0.2 eV too low on average and up to 0.7 (37 faces of 16 crystals), and five elements' mean surface energies within 21% of measurement; compounds' are untested."}, "notes": ["The slab has no spin, so any moment that Ni would take up at the face is left out.", "The surface stress is rough: in our test on one face of a metal, it went from 0.8 to 1.9 N/m with the mesh and the thickness.", "The cut breaks 20.9 La–Ga (3.24 to 3.54 Å), 19.2 Ga–Ga (2.52 to 3.07 Å) and 3.5 Ni–Ga (2.51 Å) bonds per nm², for the two new faces together.", "The slab is bare and stoichiometric. A learned potential (PET-OMat) chose its cut and starting positions, from which r²SCAN relaxed it. A reconstruction may have been missed, and no other thickness was tried."], "values": {"surface_energy_J_per_m2": 0.97, "work_function_eV": 4.14, "tensile_surface_stress_averaged_over_directions_N_per_m": 2.4, "outer_atoms_move_out_from_slab_middle_A": {"Ga": -0.21}}, "structure": {"cell": {"a": 4.342, "c": 26.095}, "sites": [["La", "4e", 0, 0, 0.1428], ["Ni", "2a", 0, 0, 0], ["Ga", "4d", 0, 0.5, 0.25], ["Ga", "4e", 0, 0, 0.3036], ["Ga", "4e", 0, 0, 0.397], ["Ga", "8g", 0, 0.5, 0.0484]], "relaxed_in": "r²SCAN", "starting_structure": "a calculated one from the Materials Project", "slab": {"atoms": 39, "thickness_A": 12.9, "surface_cell": {"a": 4.34, "b": 13.4, "gamma": 99.3}}}, "ground_state": {"method": "r²SCAN", "program": "dft", "energy_above_hull_meV_per_atom": 0, "magnetic_order": "none"}, "notes_on_the_results": {"notes": ["Another cut of this face gives 0.96 J/m², as the mean of its two sides.", "Another cut of this face gives 1.0 J/m², as the mean of its two sides."]}, "run_times": {"this_property": ["The learned potential PET-OMat, first guess at the structure, which DFT may not use (13 atoms): 7 s on 4 vCPUs (AMD EPYC).", "The learned potential PET-OMat, screening and relaxations of candidate slabs, 4 runs: from 35 s (at most 112 atoms, 1 face) to 4.9 min (at most 112 atoms, 13 faces) on 16 vCPUs, summing to 8.6 min.", "r²SCAN relaxation in a fixed cell, 7 runs (cell with vacuum): from 19 s (13 atoms, 81 k-points, 7 steps) to 2.2 min (65 atoms, 18 k-points, 7 steps) on 16 vCPUs (AMD EPYC), summing to 8.5 min.", "r²SCAN single point, 10 runs: from 29 s (13 atoms, 845 k-points) to 2.2 min (39 atoms, 65 k-points, cell with vacuum) on 16 vCPUs (AMD EPYC), summing to 13 min.", "r²SCAN single point (13 atoms, 169 k-points, cell with vacuum): 41 s on 4 vCPUs (AMD EPYC).", "Together these used 8.2 vCPU-hours.", "These runs were for 7 cuts of its faces together."]}}